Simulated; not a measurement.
{"formula": "Ti3O5(SeO3)", "space_group": "P1", "property": "orbital make-up of the electronic states", "method": {"name": "r²SCAN, with Löwdin's projections of the states", "program": "our DFT code", "known_error": "In our tests on 61 crystals, our DFT code and VASP agreed within 0.05 eV on a centre and 1 point on a share nine times in ten, but another choice of orbitals often changes a share by 10 to 60% of itself, and typically moves a centre by 0.1 eV, or by 0.3 for an early metal's d and 0.7 for a metal's p."}, "notes": ["Our DFT code projects the states on free atoms' orbitals, made orthogonal by Löwdin's method, and our own script averages over energy, so counts and shares are approximate.", "A shell's centre is the mean energy of the middle 80% of its filled states, over all its element's atoms, and its marks are the means around their 10% and 90% points. Its count includes its share of the bonds, so a formally empty shell has one too.", "What a shell has below the lowest energy that is counted, as in the 2s bands of N, O and F, is left out, so its count can be short.", "Energies are from the valence-band top, and states are counted down to −12 eV. A shell may have gaps between its marks, so its centre is a mean and needn't be a level. Weight in a distant band can pull a mark far out, and the centre too.", "The shares of the highest filled and the lowest empty state are means over any states that are degenerate with them. Those within 0.3 eV can differ, since a flatter band nearby can outweigh that state.", "The rest of the states lies in shells that aren't named, such as most elements' outer s, or in no orbital, as between the atoms. Most metals' empty p shells aren't projected on, so their neighbours' counts and shares take in part of that weight.", "These states are calculated without spin–orbit coupling, which would split Se 4p.", "The remaining notes are on the crystal's structure and ground state.", "The gap in r²SCAN is typically 20 to 30% too narrow, by our tests."], "values": {"filled_shells": {"Ti 3d": {"electrons_per_atom": 2.0, "centre_eV": -3.09, "lower_mark_eV": -4.7, "upper_mark_eV": -1.3}, "Se 4p": {"electrons_per_atom": 2.1, "centre_eV": -4.72, "lower_mark_eV": -6.0, "upper_mark_eV": -0.8}, "O 2p": {"electrons_per_atom": 4.8, "centre_eV": -2.39, "lower_mark_eV": -4.9, "upper_mark_eV": -0.6}}, "shares_within_0.3_eV_of_the_valence_band_top_percent": {"O 2p": 78, "Se 4p": 8, "Ti 3d": 4, "the rest": 9}, "shares_within_0.3_eV_of_the_conduction_band_bottom_percent": {"Ti 3d": 89, "O 2p": 6, "Se 4p": 2, "the rest": 3}, "shares_of_the_highest_filled_state_percent": {"O 2p": 80, "Se 4p": 8, "Ti 3d": 3, "the rest": 9}, "shares_of_the_lowest_empty_state_percent": {"Ti 3d": 85, "O 2p": 5, "Se 4p": 5, "the rest": 5}}, "structure": {"cell": {"a": 5.055, "b": 5.346, "c": 6.257, "alpha": 87.01, "beta": 80.25, "gamma": 69.23}, "sites": [["Ti", "1a", 0, 0, 0], ["Ti", "1a", 0.2084, 0.9429, 0.5255], ["Ti", "1a", 0.452, 0.3411, 0.7239], ["Se", "1a", 0.8209, 0.532, 0.2254], ["O", "1a", 0.0969, 0.9115, 0.2733], ["O", "1a", 0.2359, 0.7142, 0.7924], ["O", "1a", 0.2536, 0.195, 0.9214], ["O", "1a", 0.3489, 0.2095, 0.4984], ["O", "1a", 0.5695, 0.6207, 0.4602], ["O", "1a", 0.687, 0.3396, 0.0953], ["O", "1a", 0.7236, 0.8082, 0.0728], ["O", "1a", 0.8413, 0.1276, 0.7046]], "relaxed_in": "r²SCAN", "starting_structure": "a calculated one from the Alexandria database"}, "ground_state": {"method": "r²SCAN", "program": "our DFT code", "energy_above_hull_meV_per_atom": 102, "magnetic_order": "none"}, "run_times": {"this_property": ["Our DFT code, r²SCAN single point with density of states (12 atoms, 120 k-points, 1,188-point k-mesh for the density of states): 53 s on 16 vCPUs (AMD EPYC)."]}}